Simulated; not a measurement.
{"formula": "Ag5SbS4", "space_group": "Cmc2_1", "property": "quasiparticle band gap", "method": {"name": "G₀W₀ from r²SCAN with the DFT code's correction for the incomplete basis, without phonons or spin–orbit coupling, but for the values that name the coupling", "program": "The DFT code, with the basis correction from", "known_error": "In our tests on 29 compounds of Ag, G₀W₀ from r²SCAN with the basis correction and the self-energy's diagonal alone missed 16 measured band gaps by 0.2 eV on average (by 7% in the median) and by 0.4 at worst, and was too wide in 4 and too narrow in 12. It lay from 0.27 eV below to 0.70 eV above the 13 measured optical gaps, which excitons can lower, and differed from them by 9% in the median. Spin–orbit coupling was included in those tests."}, "notes": ["For the gap with spin–orbit coupling, each band edge is moved as the coupling moves it in r²SCAN."], "structure": {"cell": {"a": 7.79, "b": 12.387, "c": 8.811}, "sites": [["Ag", "4a", 0, 0.1426, 0], ["Ag", "8b", 0.1927, 0.0592, 0.3485], ["Ag", "8b", 0.1845, 0.3776, 0.161], ["Sb", "4a", 0, 0.3267, 0.5645], ["S", "4a", 0, 0.0254, 0.6522], ["S", "4a", 0, 0.4843, 0.9713], ["S", "8b", 0.2318, 0.2659, 0.3974]], "relaxed_in": "r²SCAN", "starting_structure": "a measured one from the Crystallography Open Database"}, "values": {"band_gap_eV": 1.61, "gap_type": "direct", "valence_top_at": "Γ", "conduction_bottom_at": "Γ", "least_direct_gap_eV": 1.61, "numerical_error_eV": 0.25, "quasiparticle_weight_at_valence_top": 0.75, "quasiparticle_weight_at_conduction_bottom": 0.78, "gap_between_the_same_states_in_r²SCAN_eV": 1.02, "gap_between_the_same_states_with_bare_exchange_eV": 7.1, "band_gap_with_spin_orbit_eV": 1.59, "least_direct_gap_with_spin_orbit_eV": 1.59}, "measured": ["Measured: band gap 1.6 eV (stephanite).", "Measured: band gap 1.62 eV (stephanite, powder, diffuse reflectance spectroscopy)."], "ground_state": {"method": "r²SCAN", "program": "dft", "energy_above_hull_meV_per_atom": 8, "band_gap_eV": 1.01, "band_gap_with_spin_orbit_eV": 0.98, "magnetic_order": "none"}, "notes_on_the_results": {"notes": ["On 16 k-points, with the screening and the empty bands cut off at 100 eV, G₀W₀'s gap is an unconverged 1.29 eV between the final edge states. Extrapolating the mesh, from 8 and 16 points, changes that by +0.02 eV. The DFT code's own correction for the incomplete basis, taken from two further runs on that finer mesh, one without it and one with it and with the program's own choice of bands and screening cutoff, changes it by +0.30 eV. The numerical error is about ±0.25 eV, mostly from the basis. The basis's share of that error isn't measured for this crystal, but is taken as 40% of the correction, and at least 0.25 eV.", "The compact d levels of Ag converge very slowly with the basis in GW, so where they form a band edge, the gap rests on the DFT code's correction for that basis, and may be off by a few tenths of an eV.", "As is usual, this G₀W₀ takes only the self-energy's diagonal, and linearises the quasiparticle equation. The weights Z are from the runs without the basis correction.", "The DFT code gives the quasiparticle levels and their correction for the basis, and our own scripts extrapolate them in k-points and interpolate them onto a denser mesh of k-points."]}, "run_times": {"this_property": ["G₀W₀@r²SCAN quasiparticle energies with their ground state, 2 runs (20 atoms, 1,099 bands, 100 eV screening cutoff): 37 s (8 k-points) and 1.8 min (16 k-points) on 16 vCPUs.", "r²SCAN single point with band energies, 2 runs (20 atoms, 36 k-points): 21 s (bands at 4 k-points) and 23 s (bands at 1 k-point) on 4 vCPUs (Intel Xeon).", "G₀W₀@r²SCAN quasiparticle energies without the basis correction, with their ground state (20 atoms, 16 k-points, 1,099 bands, 100 eV screening cutoff): 8.7 min on 4 vCPUs (Intel Xeon).", "G₀W₀@r²SCAN quasiparticle energies with the basis correction, with their ground state (20 atoms, 16 k-points, 693 bands, 101 eV screening cutoff): 7.7 min on 4 vCPUs (Intel Xeon).", "r²SCAN+SOC single point with band energies (20 atoms, 36 k-points, with a search for the band edges over many further k-points): 61 s on 16 vCPUs (AMD EPYC).", "Together these used 2.0 vCPU-hours."]}}